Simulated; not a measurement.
{"formula": "Ag5SbS4", "space_group": "Cmc2_1", "property": "relaxed structure and ground state", "method": {"name": "PBEsol", "program": "dft", "in_general": "The crystal is relaxed with density functional theory in a plane-wave PAW code, using PBEsol, a GGA functional, with spin. DFT starts from a learned potential's guess (PET-MAD or PET-OMat) where that lies near the starting structure, and from the starting structure too where the guess goes far. A few collinear magnetic orders are tried wherever a moment survives, and the relaxation keeps the starting symmetry unless such an order lowers it. All this is at 0 K, for perfectly ordered crystals, without zero-point energy, spin–orbit coupling, a Hubbard U or long-range dispersion forces."}, "structure": {"cell": {"a": 7.687, "b": 12.136, "c": 8.573}, "sites": [["Ag", "4a", 0, 0.1446, 0], ["Ag", "8b", 0.1943, 0.0575, 0.3431], ["Ag", "8b", 0.1832, 0.3749, 0.1568], ["Sb", "4a", 0, 0.3236, 0.5737], ["S", "4a", 0, 0.029, 0.6457], ["S", "4a", 0, 0.4853, 0.9684], ["S", "8b", 0.2337, 0.2637, 0.3957]], "relaxed_in": "PBEsol", "starting_structure": "a measured one from the Crystallography Open Database", "before_relaxation": {"space_group": "Cmc2_1", "cell": {"a": 7.833, "b": 12.458, "c": 8.527}, "sites": [["Ag", "4a", 0, 0.1451, 0], ["Ag", "8b", 0.1861, 0.0648, 0.3393], ["Ag", "8b", 0.1856, 0.3769, 0.1554], ["Sb", "4a", 0, 0.3309, 0.5687], ["S", "4a", 0, 0.0276, 0.6461], ["S", "4a", 0, 0.4858, 0.964], ["S", "8b", 0.2294, 0.267, 0.4008]]}}, "values": {"volume_Å3_per_atom": 19.99, "density_g_per_cm3": 6.56, "formation_energy_eV_per_atom": -0.102, "band_gap_eV": 0.61, "least_direct_gap_eV": 0.61, "magnetic_order": "none"}, "measured": ["Measured at an unlisted temperature: a = 7.833 Å, b = 12.458 Å and c = 8.527 Å (Leitl et al., Mineralogical Magazine, 2009; COD 9013429). The relaxed volume is 3.9% smaller. In the measured cell, the relaxed fractional coordinates put every atom within 0.12 Å of its measured place."], "notes_on_the_results": {"notes": ["Relaxed Ag₅SbS₄: space group Cmc2_1, 20 atoms in the primitive cell, 19.99 Å³ per atom, 6.56 g/cm³", "Neighbours: Ag1 has 4 S (1 at 2.45, 2 at 2.50 and 1 at 3.35 Å) and 2 Ag at 3.17 Å [AgS₃ trigonal plane]. Ag2 has 4 S (3 at 2.49 to 2.64 and 1 at 3.01 Å) and 4 Ag at 2.89 to 3.17 Å. Ag3 has 4 S at 2.48 to 2.87 Å and 3 Ag (1 at 2.82, 1 at 2.89 and 1 at 2.97 Å) [AgS₄, with angles of 86 to 154°]. Sb has 3 S (2 at 2.47 and 1 at 2.49 Å) [SbS₃ trigonal pyramid]. S1 has 8 Ag at 2.45 to 3.35 Å. S2 has 1 Sb at 2.49 Å and 4 Ag (2 at 2.53 and 2 at 2.64 Å). S3 has 1 Sb at 2.47 Å and 4 Ag (3 at 2.48 to 2.56 and 1 at 2.87 Å). The shortest Ag–Sb distance is 3.50 Å.", "Formation energy: −0.102 eV per atom, from fcc Ag (space group Fm-3m), rhombohedral Sb (space group R-3m) and orthorhombic S₈ (space group Fddd).", "Magnetism: no moments survive from a start with parallel spins.", "Band gap (PBEsol): 0.61 eV, direct, at Γ."]}, "run_times": {"this_calculation": ["PBEsol single point, 3 runs (20 atoms): from 35 s (3×3×3 k-mesh, spin-polarised) to 54 s (128 k-points) on 4 vCPUs (Intel Xeon), summing to 2.2 min.", "PBEsol relaxation (20 atoms, 48 k-points, 9 steps): 19 s on 16 vCPUs (AMD EPYC).", "PBEsol single point with band energies (20 atoms, 60 k-points, bands at 76 k-points): 30 s on 16 vCPUs (Intel Xeon).", "PBEsol single point with band energies (20 atoms, 60 k-points, bands at 11 k-points): 55 s on 4 vCPUs (Intel Xeon).", "Together these used 26 vCPU-minutes."]}}